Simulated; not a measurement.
{"formula": "Ca2ZnAsN", "space_group": "P2_1/m", "property": "Seebeck coefficient against doping and temperature", "of": {"carriers": "holes"}, "method": {"name": "Boltzmann equation at a constant relaxation time, on r²SCAN's bands with spin–orbit coupling", "program": "The DFT code and BoltzTraP2 26.3.1", "known_error": "In our only tests with gaps over 1 eV in r²SCAN, on three oxides and TiCoSb, whose gaps reach 2.2 eV, it fell short of all 14 measured coefficients, typically by a third."}, "notes": ["BoltzTraP2 interpolated the bands from 655 k-points that symmetry leaves distinct, and misses further points near the edges by about 2 meV.", "Each mass is that of one parabolic band with as many holes and the same conductivity or Seebeck coefficient. Those are of the holes alone, and count the undoped crystal's own among them.", "While one sign of carrier conducts, the coefficient depends on how the relaxation time changes with energy, and not on its length. The second set of values has scattering in proportion to the density of states, which in doped crystals missed measurements by more, nearly always falling short, and sometimes had the wrong sign.", "The highest power factor is sought among the dopings of 10¹⁷ to 10²¹ per cm³ that give the coefficient the carriers' own sign, and leave the Fermi level within 0.5 eV of the gap.", "Doping only moves the Fermi level in the static crystal's bands, which is crude at 10²¹ per cm³. Phonon drag and polarons are left out, and whether the crystal can be so doped or so heated isn't calculated."], "caution": "Some of these results are doubtful; see the notes after them.", "structure": {"cell": {"a": 6.676, "b": 3.842, "c": 7.996, "beta": 107.52}, "sites": [["Ca", "2e", 0.1767, 0.25, 0.3725], ["Ca", "2e", 0.191, 0.25, 0.9661], ["Zn", "2e", 0.5339, 0.25, 0.7497], ["As", "2e", 0.6931, 0.25, 0.3034], ["N", "2e", 0.8327, 0.25, 0.8286]], "relaxed_in": "r²SCAN", "starting_structure": "a calculated one from the Alexandria database"}, "values": {"net_doping_per_cm3": [1e+18, 1e+19, 1e+20, 1e+21], "seebeck_coefficient_microvolt_per_K": {"300 K": [411, 221, 80, 19], "600 K": [514, 319, 148, 40], "900 K": [541, 380, 197, 61]}, "seebeck_coefficient_with_scattering_by_density_of_states_microvolt_per_K": {"300 K": [352, 167, 39, 15], "600 K": [446, 252, 86, 21], "900 K": [494, 307, 129, 28]}, "seebeck_coefficient_by_axis_microvolt_per_K": {"best conducting": {"300 K": [412, 222, 81, 21], "600 K": [516, 320, 150, 43], "900 K": [558, 383, 201, 64]}, "second": {"300 K": [412, 222, 79, -14], "600 K": [511, 315, 142, 0], "900 K": [482, 367, 181, 15]}, "third": {"300 K": [403, 212, 64, -14], "600 K": [486, 290, 108, -18], "900 K": [355, 330, 140, -12]}}, "conductivity_over_relaxation_time_1e18_per_ohm_m_s": {"300 K": [0.1, 1.0, 8.9, 60], "600 K": [0.092, 0.92, 8.4, 59], "900 K": [0.092, 0.84, 7.9, 57]}, "conductivity_over_relaxation_time_by_axis_1e18_per_ohm_m_s": {"best conducting": {"300 K": [0.26, 2.6, 23, 170], "600 K": [0.24, 2.4, 22, 170], "900 K": [0.24, 2.2, 21, 160]}, "second": {"300 K": [0.027, 0.26, 2.3, 9.6], "600 K": [0.024, 0.24, 2.2, 9.6], "900 K": [0.024, 0.21, 1.9, 9.1]}, "third": {"300 K": [0.018, 0.17, 1.3, 1.9], "600 K": [0.014, 0.14, 1.1, 1.9], "900 K": [0.013, 0.11, 0.88, 2.0]}}, "undoped_seebeck_coefficient_microvolt_per_K": {"600 K": 505, "900 K": 364}, "undoped_seebeck_coefficient_with_scattering_by_density_of_states_microvolt_per_K": {"600 K": 844, "900 K": 573}, "undoped_seebeck_coefficient_by_axis_microvolt_per_K": {"best conducting": {"600 K": 692, "900 K": 491}, "second": {"600 K": -134, "900 K": -93}, "third": {"600 K": -148, "900 K": -162}}, "undoped_conductivity_over_relaxation_time_1e18_per_ohm_m_s": {"600 K": 0.00064, "900 K": 0.031}, "undoped_conductivity_over_relaxation_time_by_axis_1e18_per_ohm_m_s": {"best conducting": {"600 K": 0.0015, "900 K": 0.073}, "second": {"600 K": 0.00024, "900 K": 0.011}, "third": {"600 K": 0.00019, "900 K": 0.0082}}, "undoped_carriers_of_each_sign_per_cm3": {"600 K": 5400000000000000.0, "900 K": 2.9e+17}, "fermi_level_below_the_valence_band_top_eV": {"300 K": [-0.06, 0.01, 0.13, 0.46], "600 K": [-0.18, -0.05, 0.11, 0.45], "900 K": [-0.31, -0.14, 0.07, 0.44]}, "conductivity_mass_in_electron_masses": {"300 K": [0.28, 0.28, 0.32, 0.47], "600 K": [0.3, 0.31, 0.33, 0.48], "900 K": [0.34, 0.34, 0.36, 0.49]}, "seebeck_mass_in_electron_masses": {"300 K": [0.53, 0.53, 0.6, 0.63], "600 K": [0.58, 0.59, 0.64, 0.67], "900 K": [0.64, 0.64, 0.67, 0.69]}, "highest_power_factor_over_relaxation_time_1e10_W_per_m_K2_s": {"300 K": 6.0, "600 K": 19, "900 K": 34}, "doping_at_that_power_factor_per_cm3": {"300 K": 4e+19, "600 K": 2e+20, "900 K": 2e+20}, "seebeck_coefficient_at_that_power_factor_microvolt_per_K": {"300 K": 121, "600 K": 112, "900 K": 138}, "gap_of_these_bands_eV": 1.02}, "ground_state": {"method": "r²SCAN", "program": "dft", "energy_above_hull_meV_per_atom": 0, "magnetic_order": "none"}, "notes_on_the_results": {"notes": ["The undoped crystal's own electrons and holes change the coefficient by 10 μV/K or more up to 10¹⁸ per cm³ at 900 K, and the second set's often at heavier doping and lower temperature too. Those values hang on the gap, and on giving electrons and holes the same relaxation time. r²SCAN usually makes a gap too narrow. HSE06 gives these bands a gap of 1.45 eV.", "The bands have a gap of 1.02 eV, against a gap of 1.02 eV without spin–orbit coupling.", "Within 0.3 eV of their top, the valence bands have maxima at Γ (one valley).", "The undoped values hang on the gap, and the coefficient above all on the assumption that electrons and holes have the same relaxation time. At 600 K they hold only for a perfect crystal, since a real one's defects can outnumber so few carriers. At 600 K the coefficient can be tens of μV/K off, since the sums count no state over 18 kT from the Fermi level. At 300 K the gap is too wide for the sums to give them.", "The values without an axis are for grains of all orientations side by side. In so low a symmetry the axes are the conductivity's principal ones, which are found anew at each doping and temperature. It can conduct under 5% as well along the third as it does at best, so the coefficient there is of little use, and a few carriers of the other sign can set it.", "The remaining notes are on the crystal's structure and ground state.", "At its size, the gap in r²SCAN is typically 20 to 40% too narrow, by our tests, and can be under half the real one."]}, "run_times": {"this_property": ["r²SCAN+SOC single point with band energies, 4 runs (10 atoms, 50 k-points): from 14 s (bands at 63 k-points) to 53 s (bands at 292 k-points) on 16 vCPUs (AMD EPYC), summing to 2.3 min.", "BoltzTraP2, band interpolation and Boltzmann transport (10 atoms, 7 bands, 655 irreducible k-points): 22 s on 4 vCPUs (AMD EPYC).", "BoltzTraP2, band interpolation and search for valleys (10 atoms, 7 bands, 655 irreducible k-points): 18 s on 4 vCPUs (AMD EPYC).", "Together these used 39 vCPU-minutes."]}}